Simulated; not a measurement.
{"formula": "RbPa(BO3)2", "space_group": "C2/c", "property": "relaxed structure and formation energy", "method": {"name": "r²SCAN", "program": "dft", "known_error": "On compounds of Pa to Cm in our tests, with or without rVV10, it missed over 50 measured formation enthalpies by 0.07 to 0.08 eV per atom and 147 volumes by 2.2% on average. Its competing phases and elements may have used any of our builds. Put on one zero, their energies agreed within 0.13 meV per atom in nine of ten, but about one magnetic run in fifty ended in another state."}, "notes": ["A learned potential took the relaxation's first steps, and DFT finished it. No distortion of lower symmetry was looked for, except any that an order of spins or orbitals brings, so the crystal may be unstable against one.", "The values with spin–orbit coupling rest on a further run, with no atom moved. All the others leave it out. With Pa to Cm we haven't tested the coupling's effect on the formation energy against measurement, and it can differ much between functionals and between programs.", "The hull is built from a list of measured and predicted phases of these elements, in the same method. Most of those were relaxed by a learned potential and then loosely by DFT, which in a few left the potential's cell as it was.", "In our tests the cohesive energies of Th to Cm missed by up to 1 eV per atom.", "A label such as O1 counts that element's sites, in the structure's order.", "Our list of phases has no other structure of this formula, so none was compared.", "Few compounds of Pa have been made, so a missing competing phase is likelier than usual.", "Protactinium has no stable isotope, so this crystal is radioactive.", "Where empty 5f levels set the gap, that in r²SCAN can be far narrower than a hybrid functional's, and we haven't tested it against measurement.", "With spin–orbit coupling a gap in r²SCAN is usually too narrow, so it needn't be nearer the real one than the gap without."], "structure": {"cell": {"a": 8.892, "b": 10.008, "c": 7.137, "beta": 106.9}, "sites": [["Rb", "4e", 0, 0.1019, 0.25], ["Pa", "4e", 0, 0.6752, 0.25], ["B", "8f", 0.205, 0.396, 0.2043], ["O", "8f", 0.0943, 0.325, 0.0648], ["O", "8f", 0.1528, 0.1615, 0.7032], ["O", "8f", 0.1754, 0.4751, 0.7487]], "relaxed_in": "r²SCAN", "before_relaxation": {"source": "a calculated one from the Alexandria database", "space_group": "C2/c", "cell": {"a": 9.043, "b": 10.006, "c": 7.375, "beta": 107.76}, "sites": [["Rb", "4e", 0, 0.1061, 0.25], ["Pa", "4e", 0, 0.6747, 0.25], ["B", "8f", 0.2044, 0.3964, 0.198], ["O", "8f", 0.0946, 0.3262, 0.0576], ["O", "8f", 0.1534, 0.1614, 0.7114], ["O", "8f", 0.1736, 0.4755, 0.7466]]}}, "values": {"formation_energy_eV_per_atom": -2.981, "energy_above_hull_meV_per_atom": 29, "cohesive_energy_eV_per_atom": 6.64, "band_gap_eV": 3.52, "gap_is_direct": false, "least_direct_gap_eV": 3.54, "density_g_per_cm3": 4.74, "volume_Å3_per_atom": 15.19, "magnetic_order": "none", "formation_energy_with_spin_orbit_eV_per_atom": -2.993, "band_gap_with_spin_orbit_eV": 3.35, "least_direct_gap_with_spin_orbit_eV": 3.35, "dimensions_of_bonding": 3, "is_polar": false, "nearest_neighbours_Å": {"B–O": 1.37, "Pa–O": 2.16, "Rb–O": 2.84}, "neighbours": {"Rb": "8 O at 2.84 to 3.18 Å", "Pa": "6 O (2 at 2.16, 2 at 2.17 and 2 at 2.21 Å) [PaO₆ octahedron, angles 85 to 95°]", "B": "3 O (2 at 1.37 and 1 at 1.38 Å)", "O1": "1 B at 1.38 Å, 1 Pa at 2.16 Å and 1 Rb at 2.84 Å", "O2": "1 B at 1.37 Å, 1 Pa at 2.21 Å and 2 Rb at 3.03 and 3.18 Å", "O3": "1 B at 1.37 Å, 1 Pa at 2.17 Å and 1 Rb at 2.98 Å"}, "shortest_distances_of_other_pairs_Å": {"Rb–B": 3.28}, "lowest_mixture_of_other_formulas": [{"formula": "Rb2B4O7", "space_group": "P-1", "share_of_atoms": 0.65, "formation_energy_eV_per_atom": -2.558, "structure_is_from": "the Materials Project"}, {"formula": "Pa2O5", "space_group": "R-3m", "share_of_atoms": 0.35, "formation_energy_eV_per_atom": -3.848, "structure_is_from": "our own calculations"}], "energy_above_that_mixture_meV_per_atom": 29}, "notes_on_the_results": {"notes": ["Through its 6 O, Pa shares corners with 6 B. Through its 3 O, B shares corners with 3 Pa. That count leaves out Rb.", "The formation energy is relative to bcc Rb, tetragonal Pa, α-rhombohedral B and O₂ molecules.", "No moments survive from a start with parallel spins.", "The band gap is indirect, from a point near k = (0.24, 0, 0.34) to the zone-boundary point k = (0, 1, 0). The least direct gap lies at a point near k = (0.25, 0, 0.33). Here k is in the reciprocal axes of the conventional cell."]}, "run_times": {"relaxation_and_ground_state": ["The learned potential PET-MAD, first guess at the structure, which DFT may not use (20 atoms): 17 s on 4 vCPUs (AMD EPYC).", "r²SCAN single point, 2 runs (20 atoms): 11 s (24 k-points) and 28 s (36 k-points, spin-polarised) on 4 vCPUs (Intel Xeon).", "r²SCAN single point (20 atoms, 144 k-points): 12 s on 16 vCPUs (Intel Xeon).", "r²SCAN relaxation (20 atoms, 36 k-points, 7 steps): 10 s on 16 vCPUs (AMD EPYC).", "r²SCAN single point with band energies (20 atoms, 36 k-points, bands at 73 k-points): 6 s on 16 vCPUs (AMD EPYC).", "r²SCAN single point with band energies (20 atoms, 36 k-points, bands at 22 k-points): 13 s on 4 vCPUs (AMD EPYC).", "r²SCAN+SOC single point with band energies, 2 runs (20 atoms, 24 k-points): 19 s (bands at 12 k-points) and 28 s (with a search for the band edges over many further k-points) on 16 vCPUs (Intel Xeon).", "Together these used 25 vCPU-minutes."]}}